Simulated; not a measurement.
{"formula": "Hf3Po2", "space_group": "I4/mmm", "property": "relaxed structure and formation energy", "method": {"name": "r²SCAN+rVV10", "program": "our DFT code", "known_error": "On layered crystals in our tests, it missed measured formation enthalpies by 0.08 eV per atom and volumes by 1.9% on average."}, "notes": ["A learned potential took the relaxation's first steps, and DFT finished it. No distortion of lower symmetry was looked for, except any that an order of spins or orbitals brings, so the crystal may be unstable against one.", "The values with spin–orbit coupling rest on a further run, with no atom moved. All the others leave it out. In our tests on six compounds, our DFT code and VASP differed by 0.01 eV per atom on average in the coupling's effect on the formation energy.", "The hull is built from a list of measured and predicted phases of these elements, in the same method. Most of those were relaxed by a learned potential and then loosely by DFT, which in a few left the potential's cell as it was.", "In our tests the cohesive energies of 22 transition metals missed by 0.4 eV per atom on average, and a compound carries its elements' errors in proportion.", "Without spin–orbit coupling, which lowers free atoms of Tl, Pb, Bi and Po, the cohesive energy is too high.", "The density takes Po's mass number as 209.", "The states at the Fermi level are averaged over about 0.1 eV.", "A label such as Hf1 counts that element's sites, in the structure's order.", "Our list of phases has no other structure of this formula, so none was compared.", "Nearly all the compounds of Po from which the hull is built are copies of like elements' compounds, so a missing competing phase is likelier than usual.", "Polonium has no stable isotope, so this crystal is radioactive."], "values": {"formation_energy_eV_per_atom": -0.458, "energy_above_hull_meV_per_atom": 0, "cohesive_energy_eV_per_atom": 5.45, "band_gap_eV": 0.0, "states_at_fermi_level_per_eV_per_atom": 0.58, "unenhanced_sommerfeld_coefficient_mJ_per_K2_per_mol_of_atoms": 1.37, "density_g_per_cm3": 12.0, "volume_Å3_per_atom": 26.38, "magnetic_order": "none", "formation_energy_with_spin_orbit_eV_per_atom": -0.385, "band_gap_with_spin_orbit_eV": 0.0, "states_at_fermi_level_with_spin_orbit_per_eV_per_atom": 0.55, "dimensions_of_bonding": 2, "is_polar": false, "nearest_neighbours_Å": {"Hf–Po": 3.03, "Hf–Hf": 3.11}, "neighbours": {"Hf1": "12 Hf (8 at 3.11 and 4 at 3.73 Å) and 2 Po at 3.13 Å", "Hf2": "4 Po at 3.03 Å and 9 Hf (4 at 3.11, 1 at 3.30 and 4 at 3.73 Å)", "Po": "5 Hf (4 at 3.03 and 1 at 3.13 Å)"}, "shortest_distances_of_other_pairs_Å": {"Po–Po": 3.73}, "lowest_mixture_of_other_formulas": [{"formula": "Hf2Po", "space_group": "C2/m", "share_of_atoms": 0.6, "formation_energy_eV_per_atom": -0.346, "structure_is_by_analogy": true}, {"formula": "HfPo", "space_group": "P4/nmm", "share_of_atoms": 0.4, "formation_energy_eV_per_atom": -0.515, "structure_is_by_analogy": true}], "energy_above_that_mixture_meV_per_atom": -44}, "structure": {"cell": {"a": 3.735, "c": 18.911}, "sites": [["Hf", "2a", 0, 0, 0], ["Hf", "4e", 0, 0, 0.4128], ["Po", "4e", 0, 0, 0.1654]], "relaxed_in": "r²SCAN+rVV10", "before_relaxation": {"source": "a guess, made by putting other elements into another crystal's structure, with its cell estimated from like compounds, by learned potentials and a fit to DFT's volumes", "space_group": "I4/mmm", "cell": {"a": 3.787, "c": 18.995}, "sites": [["Hf", "2a", 0, 0, 0], ["Hf", "4e", 0, 0, 0.4144], ["Po", "4e", 0, 0, 0.1627]]}}, "notes_on_the_results": {"notes": ["The strongest bonds, judged by their lengths, form layers, and the shortest contact between those is Po–Po at 4.15 Å.", "The formation energy is relative to hcp Hf and simple cubic Po.", "The relaxed crystal is itself among the listed phases, one built by analogy with a form of Hf₃Te₂.", "No lower state came from starting with parallel or opposed spins."]}, "run_times": {"relaxation_and_ground_state": ["The learned potential PET-MAD, first guess at the structure, which DFT may not use (5 atoms): 15 s on 4 vCPUs (AMD EPYC).", "Our DFT code, r²SCAN+rVV10 single point, 7 runs: from 17 s (5 atoms, 256 k-points, light settings) to 2.4 min (5 atoms, 256 k-points, spin-polarised, light settings) on 4 vCPUs (Intel Xeon), summing to 8.5 min.", "Our DFT code, r²SCAN+rVV10 single point, 2 runs (10 atoms, 128 k-points, spin-polarised, light settings): 24 to 69 s each on 16 vCPUs.", "Our DFT code, r²SCAN+rVV10 relaxation (5 atoms, 288 k-points, 15 steps): 6.8 min on 4 vCPUs (Intel Xeon).", "Our DFT code, r²SCAN+rVV10 relaxation (5 atoms, 675 k-points, 7 steps): 39 s on 16 vCPUs (Intel Xeon).", "Our DFT code, r²SCAN+rVV10 single point with band energies (5 atoms, 512 k-points, bands at 157 k-points): 69 s on 4 vCPUs (Intel Xeon).", "Our DFT code, r²SCAN+rVV10 single point with density of states (5 atoms, 144 k-points, 1,152-point k-mesh for the density of states): 33 s on 4 vCPUs (Intel Xeon).", "Our DFT code, r²SCAN+rVV10+SOC single point with density of states (5 atoms, 144 k-points, 1,152-point k-mesh for the density of states): 55 s on 16 vCPUs (Intel Xeon).", "Together these used 2.0 vCPU-hours."]}}